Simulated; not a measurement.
{"material": "Zr₃Cu₄Si₂ on Si(110)", "family": "metallic compounds on silicon and germanium", "design": {"semiconductor": "Si", "face": "(110)", "contact": "Zr3Cu4Si2"}, "name": "Zr₃Cu₄Si₂ on Si(110)", "semiconductor": "Si", "semiconductor_face": "(110)", "contact": "Zr3Cu4Si2", "contact_structure": "relaxed from COD 1539121", "contact_space_group": "P-62m", "spin": "none, so any magnetic order is left out", "terminating_element": null, "segregated_element": null, "method": "Periodic cells of alternating semiconductor and contact, each with two interfaces and its own orientation of the contact, which takes the strain. The learned potential PET-MAD chose each cell's endings and arrangement. Our DFT code then relaxed all but the semiconductor's middle in r²SCAN (PAW, 480 eV). A barrier joins r²SCAN's Fermi level to the bulk's HSE06 band edges through the electrostatic potential in that middle, with spin–orbit coupling in the valence edge. It and the interface energy are means of the cell's two interfaces. The interface energy is against the bulk semiconductor and the strained contact, whose strain energy is the learned potential's, at the chemical potentials given, and against the pure element for any added atoms. A relaxation has settled once its forces are under 0.12 eV/Å and the next step promises under 0.03 eV, or once they are under 0.35 eV/Å and two steps have gained under 0.03 eV.", "check_against_measurements": {"summary": "This method failed its comparison with measurements on such contacts. Against published barriers of 12 compound contacts on Si and Ge, half of them sputtered nitrides and most with one reading, it was 0.30 eV off (root mean square). The difference between two contacts was 0.36 eV off, which is worse than the 0.26 eV of predicting none, and had the right sign in only 7 of 18 pairs that differ by 0.2 eV or more. Three of the nitrides, including the worst miss, had an amorphous layer at the interface, which the calculation lacks, but it fails without them too. SiGe and interface energies are unchecked. So these values are this method's, and aren't known to be a real contact's.", "properties": {}}, "notes": ["every interface is clean and at 0 K; the search lets the outer 3 to 4 Å of each crystal mix, which for a reactive metal can take up most or all of the contact, as that may be only 11 Å thick", "the search is short and can miss the lowest arrangement, and the barriers have no image lowering or band bending", "the k-mesh is shifted to leave out the zone's centre, so states at a band's very edge aren't sampled; a negative barrier means that the Fermi level lies in the band, and its size is rough", "VASP supplied the band edges' small steps from the k-mesh to the true extrema, and the spin–orbit shift"], "caution": "Some of these results are doubtful; see the notes after them.", "electron_barrier_eV": 0.21, "hole_barrier_eV": 0.91, "hse06_band_gap_eV": 1.12, "interface_energy_J_per_m2": 0.66, "values_are": "means over the cells", "cells_without_a_result": 0, "barrier_standard_error_eV": 0.14, "barrier_standard_error_is": "from the difference between a cell's two interfaces", "chemical_potentials_against_the_elements_eV": {"Si": 0.0, "Zr": -0.85, "Cu": -0.64}, "cells": [{"contact_face": "(11-20)", "contact_strains_percent": [-0.8, -3.6], "area_angstrom2": 83.7, "formula": "Cu33Si118Zr30", "electron_barrier_eV": 0.21, "hole_barrier_eV": 0.91, "interface_energy_J_per_m2": 0.66, "rough_electron_barriers_at_the_semiconductors_upper_and_lower_faces_from_the_field_in_its_middle_eV": [0.07, 0.36], "k_mesh": [4, 4, 1], "largest_force_eV_per_angstrom": 0.114, "relaxation_settled": true, "thickest_mixed_layer_angstrom": 2.0, "contact_atoms": 79, "contact_atoms_over_3.6_angstrom_from_the_semiconductors": 49, "structure_from_the_learned_potential": {"lattice_angstrom": [[7.693, 0.0, 0.0], [0.0, 10.879, 0.0], [1.878, 1.123, 38.349]], "species": ["Cu", "Cu", "Cu", "Cu", "Cu", "Cu", "Cu", "Cu", "Si", "Si", "Si", "Si", "Zr", "Zr", "Zr", "Zr", "Cu", "Cu", "Zr", "Zr", "Si", "Si", "Si", "Si", "Si", "Si", "Zr", "Si", "Si", "Si", "Si", "Si", "Si", "Si", "Si", "Si", "Si", "Si", "Si", "Si", "Si", "Si", "Si", "Si", "Si", "Si", "Si", "Si", "Si", "Si", "Si", "Si", "Si", "Si", "Si", "Si", "Si", "Si", "Si", "Si", "Si", "Si", "Si", "Si", "Si", "Si", "Si", "Si", "Si", "Si", "Si", "Si", "Si", "Si", "Si", "Si", "Si", "Si", "Si", "Si", "Si", "Si", "Si", "Si", "Si", "Si", "Si", "Si", "Si", "Si", "Si", "Si", "Si", "Si", "Si", "Si", "Si", "Si", "Si", "Si", "Si", "Si", "Si", "Si", "Si", "Si", "Si", "Si", "Si", "Si", "Si", "Si", "Si", "Si", "Si", "Si", "Si", "Zr", "Si", "Si", "Si", "Zr", "Zr", "Zr", "Zr", "Si", "Si", "Si", "Cu", "Cu", "Cu", "Cu", "Cu", "Si", "Si", "Si", "Si", "Cu", "Cu", "Zr", "Zr", "Zr", "Zr", "Zr", "Zr", "Cu", "Cu", "Cu", "Cu", "Cu", "Cu", "Cu", "Cu", "Si", "Si", "Si", "Si", "Zr", "Zr", "Zr", "Zr", "Zr", "Zr", "Cu", "Cu", "Cu", "Cu", "Cu", "Cu", "Cu", "Cu", "Si", "Si", "Si", "Si", "Zr", "Zr", "Zr", "Zr", "Zr", "Zr"], "cartesian_positions_angstrom": [[3.859, 3.045, -16.198], [0.008, 3.051, -16.181], [0.01, 7.116, -15.453], [3.857, 7.103, -15.439], [3.857, 9.824, -15.419], [0.01, 9.822, -15.422], [5.772, 8.374, -14.692], [1.941, 8.371, -14.692], [3.855, 4.884, -14.651], [0.009, 4.931, -14.64], [3.855, 1.24, -14.574], [0.01, 1.248, -14.54], [5.804, 3.107, -13.867], [1.908, 3.108, -13.867], [5.813, 10.636, -13.329], [1.902, 10.632, -13.33], [0.009, 8.242, -13.165], [3.856, 8.369, -13.114], [1.985, 6.15, -13.135], [5.726, 6.152, -13.141], [0.007, 4.384, -12.165], [3.858, 4.229, -12.14], [5.765, 8.401, -11.649], [1.946, 8.401, -11.648], [5.006, 1.793, -11.6], [2.696, 1.791, -11.599], [0.007, 1.668, -11.582], [3.859, 10.187, -11.503], [0.01, 9.834, -11.41], [3.859, 5.404, -9.932], [0.012, 5.436, -9.935], [1.945, 6.838, -9.822], [5.774, 6.837, -9.823], [5.769, 1.366, -9.394], [1.939, 1.364, -9.393], [0.007, 10.889, -9.338], [3.855, 10.877, -9.304], [0.007, 4.206, -7.813], [3.853, 4.188, -7.813], [1.933, 8.063, -7.74], [5.774, 8.062, -7.74], [1.922, 2.858, -7.643], [5.783, 2.859, -7.643], [0.007, 9.407, -7.578], [3.855, 9.391, -7.574], [5.778, 6.776, -5.769], [5.772, 1.39, -5.78], [1.923, 6.777, -5.769], [1.929, 1.39, -5.78], [0.004, 0.013, -5.748], [0.004, 5.436, -5.792], [3.85, 0.003, -5.752], [3.85, 5.439, -5.798], [0.0, 9.519, -3.846], [0.0, 4.08, -3.846], [3.846, 9.519, -3.846], [3.846, 4.08, -3.846], [1.923, 2.72, -3.846], [1.923, 8.159, -3.846], [5.77, 2.72, -3.846], [5.77, 8.159, -3.846], [1.923, 1.36, -1.923], [1.923, 6.8, -1.923], [5.77, 1.36, -1.923], [5.77, 6.8, -1.923], [3.846, 5.44, -1.923], [3.846, 0.0, -1.923], [0.0, 5.44, -1.923], [0.0, 0.0, -1.923], [3.846, 4.08, 0.0], [3.846, 9.519, 0.0], [0.0, 4.08, 0.0], [0.0, 9.519, 0.0], [5.77, 8.159, 0.0], [5.77, 2.72, 0.0], [1.923, 8.159, 0.0], [1.923, 2.72, 0.0], [5.77, 6.8, 1.923], [5.77, 1.36, 1.923], [1.923, 6.8, 1.923], [1.923, 1.36, 1.923], [0.0, 0.0, 1.923], [0.0, 5.44, 1.923], [3.846, 0.0, 1.923], [3.846, 5.44, 1.923], [0.0, 9.519, 3.846], [0.0, 4.08, 3.846], [3.846, 9.519, 3.846], [3.846, 4.08, 3.846], [1.923, 2.72, 3.846], [1.923, 8.159, 3.846], [5.77, 2.72, 3.846], [5.77, 8.159, 3.846], [1.93, 1.341, 5.736], [1.917, 6.794, 5.795], [5.767, 1.373, 5.781], [5.765, 6.8, 5.788], [3.848, 5.446, 5.768], [3.85, -0.004, 5.747], [-0.012, 5.445, 5.8], [-0.006, 0.011, 5.742], [7.661, 9.464, 7.591], [3.846, 9.447, 7.605], [1.904, 2.706, 7.628], [3.81, 4.106, 7.713], [5.756, 2.756, 7.719], [1.896, 8.132, 7.746], [7.705, 4.101, 7.76], [5.759, 8.092, 7.76], [3.876, 0.023, 9.407], [7.618, 10.88, 9.421], [1.895, 1.284, 9.483], [3.782, 5.647, 9.502], [5.751, 1.408, 9.678], [5.786, 6.882, 9.796], [1.886, 7.006, 9.841], [0.754, 4.928, 9.872], [5.832, 4.107, 10.296], [1.872, 3.104, 10.954], [3.749, 9.464, 11.217], [0.02, 9.409, 11.222], [7.641, 6.837, 11.847], [3.878, 1.323, 11.924], [3.822, 6.932, 11.934], [7.602, 1.269, 11.952], [3.781, 4.165, 12.028], [-0.021, 4.09, 12.203], [5.728, 9.855, 12.344], [1.886, 9.668, 12.487], [5.737, 2.956, 13.28], [5.747, 5.397, 13.318], [1.874, 5.392, 13.322], [1.865, 2.875, 13.354], [5.746, 7.679, 13.84], [1.879, 7.705, 13.885], [5.724, 0.728, 13.965], [1.893, 0.612, 13.947], [3.8, 4.183, 14.256], [7.664, 4.191, 14.398], [7.617, 9.614, 14.394], [3.851, 9.612, 14.403], [3.787, 1.894, 15.416], [3.815, 6.492, 15.409], [7.672, 1.86, 15.434], [7.655, 6.524, 15.419], [1.92, 4.182, 15.773], [5.699, 4.18, 15.753], [1.894, 8.31, 16.365], [5.727, 8.309, 16.361], [1.891, 0.056, 16.385], [5.726, 0.067, 16.377], [7.653, 9.625, 17.126], [3.813, 9.626, 17.132], [1.889, 6.036, 17.287], [5.73, 6.033, 17.286], [1.888, 2.336, 17.315], [5.728, 2.339, 17.292], [7.654, 4.188, 17.863], [3.814, 4.188, 17.89], [7.655, 7.445, 18.592], [3.812, 7.448, 18.59], [7.65, 0.926, 18.602], [3.816, 0.923, 18.601], [1.885, 9.629, 18.854], [5.735, 9.628, 18.863], [1.889, 2.834, 19.705], [5.735, 2.834, 19.698], [1.889, 5.533, 19.693], [5.734, 5.532, 19.697], [7.661, 4.179, 20.494], [3.809, 4.178, 20.509], [1.886, 0.582, 20.509], [5.733, 0.583, 20.518], [1.886, 7.794, 20.497], [5.733, 7.793, 20.504], [7.658, 9.629, 21.067], [3.81, 9.629, 21.068], [7.661, 1.974, 21.859], [3.806, 1.971, 21.86], [7.657, 6.395, 21.834], [3.811, 6.398, 21.836]]}, "structure_relaxed_in_r2scan": {"lattice_angstrom": [[7.693, 0.0, 0.0], [0.0, 10.879, 0.0], [1.878, 1.131, 38.373]], "species": ["Cu", "Cu", "Cu", "Cu", "Cu", "Cu", "Cu", "Cu", "Si", "Si", "Si", "Si", "Zr", "Zr", "Zr", "Zr", "Cu", "Cu", "Zr", "Zr", "Si", "Si", "Si", "Si", "Si", "Si", "Zr", "Si", "Si", "Si", "Si", "Si", "Si", "Si", "Si", "Si", "Si", "Si", "Si", "Si", "Si", "Si", "Si", "Si", "Si", "Si", "Si", "Si", "Si", "Si", "Si", "Si", "Si", "Si", "Si", "Si", "Si", "Si", "Si", "Si", "Si", "Si", "Si", "Si", "Si", "Si", "Si", "Si", "Si", "Si", "Si", "Si", "Si", "Si", "Si", "Si", "Si", "Si", "Si", "Si", "Si", "Si", "Si", "Si", "Si", "Si", "Si", "Si", "Si", "Si", "Si", "Si", "Si", "Si", "Si", "Si", "Si", "Si", "Si", "Si", "Si", "Si", "Si", "Si", "Si", "Si", "Si", "Si", "Si", "Si", "Si", "Si", "Si", "Si", "Si", "Si", "Si", "Zr", "Si", "Si", "Si", "Zr", "Zr", "Zr", "Zr", "Si", "Si", "Si", "Cu", "Cu", "Cu", "Cu", "Cu", "Si", "Si", "Si", "Si", "Cu", "Cu", "Zr", "Zr", "Zr", "Zr", "Zr", "Zr", "Cu", "Cu", "Cu", "Cu", "Cu", "Cu", "Cu", "Cu", "Si", "Si", "Si", "Si", "Zr", "Zr", "Zr", "Zr", "Zr", "Zr", "Cu", "Cu", "Cu", "Cu", "Cu", "Cu", "Cu", "Cu", "Si", "Si", "Si", "Si", "Zr", "Zr", "Zr", "Zr", "Zr", "Zr"], "cartesian_positions_angstrom": [[3.856, 3.028, -16.202], [0.005, 3.039, -16.202], [0.007, 7.104, -15.444], [3.854, 7.086, -15.421], [3.854, 9.829, -15.427], [0.006, 9.814, -15.442], [5.761, 8.366, -14.72], [1.947, 8.368, -14.721], [3.855, 4.857, -14.65], [0.007, 4.902, -14.65], [3.855, 1.234, -14.534], [0.007, 1.238, -14.537], [5.812, 3.094, -13.848], [1.896, 3.093, -13.85], [5.82, 10.576, -13.35], [1.887, 10.577, -13.35], [0.008, 8.232, -13.147], [3.853, 8.37, -13.057], [1.973, 6.183, -13.169], [5.733, 6.182, -13.164], [0.009, 4.406, -12.202], [3.851, 4.317, -12.227], [5.784, 8.407, -11.596], [1.923, 8.407, -11.596], [5.019, 1.74, -11.66], [2.686, 1.738, -11.658], [0.006, 1.704, -11.595], [3.853, 10.259, -11.533], [0.007, 9.89, -11.42], [3.853, 5.403, -9.974], [0.006, 5.409, -9.942], [1.931, 6.824, -9.798], [5.775, 6.824, -9.798], [5.755, 1.368, -9.413], [1.948, 1.367, -9.413], [0.005, 10.898, -9.333], [3.851, 10.859, -9.316], [0.004, 4.204, -7.808], [3.85, 4.198, -7.823], [1.926, 8.046, -7.729], [5.775, 8.046, -7.729], [1.924, 2.859, -7.658], [5.777, 2.859, -7.658], [0.004, 9.402, -7.584], [3.85, 9.377, -7.579], [5.777, 6.771, -5.756], [5.77, 1.39, -5.789], [1.92, 6.771, -5.756], [1.928, 1.391, -5.79], [0.003, 0.01, -5.755], [0.002, 5.43, -5.783], [3.849, 0.001, -5.762], [3.848, 5.436, -5.796], [0.0, 9.519, -3.846], [0.0, 4.08, -3.846], [3.846, 9.519, -3.846], [3.846, 4.08, -3.846], [1.923, 2.72, -3.846], [1.923, 8.159, -3.846], [5.77, 2.72, -3.846], [5.77, 8.159, -3.846], [1.923, 1.36, -1.923], [1.923, 6.8, -1.923], [5.77, 1.36, -1.923], [5.77, 6.8, -1.923], [3.846, 5.44, -1.923], [3.846, 0.0, -1.923], [0.0, 5.44, -1.923], [0.0, 0.0, -1.923], [3.846, 4.08, 0.0], [3.846, 9.519, 0.0], [0.0, 4.08, 0.0], [0.0, 9.519, 0.0], [5.77, 8.159, 0.0], [5.77, 2.72, 0.0], [1.923, 8.159, 0.0], [1.923, 2.72, 0.0], [5.77, 6.8, 1.923], [5.77, 1.36, 1.923], [1.923, 6.8, 1.923], [1.923, 1.36, 1.923], [0.0, 0.0, 1.923], [0.0, 5.44, 1.923], [3.846, 0.0, 1.923], [3.846, 5.44, 1.923], [0.0, 9.519, 3.846], [0.0, 4.08, 3.846], [3.846, 9.519, 3.846], [3.846, 4.08, 3.846], [1.923, 2.72, 3.846], [1.923, 8.159, 3.846], [5.77, 2.72, 3.846], [5.77, 8.159, 3.846], [1.935, 1.341, 5.731], [1.924, 6.797, 5.801], [5.77, 1.368, 5.769], [5.773, 6.798, 5.788], [3.856, 5.439, 5.77], [3.855, -0.01, 5.75], [-0.001, 5.436, 5.803], [-0.001, 0.004, 5.745], [7.666, 9.451, 7.595], [3.851, 9.442, 7.611], [1.918, 2.711, 7.62], [3.835, 4.097, 7.712], [5.777, 2.718, 7.709], [1.905, 8.114, 7.773], [7.717, 4.101, 7.766], [5.763, 8.079, 7.767], [3.872, 0.038, 9.396], [7.622, 10.886, 9.408], [1.894, 1.291, 9.468], [3.797, 5.641, 9.484], [5.756, 1.416, 9.685], [5.785, 6.897, 9.811], [1.895, 6.988, 9.882], [0.722, 4.934, 9.891], [5.812, 4.131, 10.364], [1.856, 3.104, 10.952], [3.708, 9.479, 11.216], [0.041, 9.415, 11.221], [7.599, 6.844, 11.846], [3.889, 1.309, 11.937], [3.867, 6.948, 11.909], [7.588, 1.262, 11.954], [3.766, 4.163, 12.042], [-0.039, 4.084, 12.224], [5.721, 9.826, 12.34], [1.877, 9.712, 12.516], [5.726, 2.953, 13.308], [5.74, 5.407, 13.316], [1.88, 5.417, 13.253], [1.86, 2.871, 13.357], [5.741, 7.675, 13.907], [1.887, 7.729, 13.907], [5.728, 0.732, 13.981], [1.884, 0.618, 13.998], [3.784, 4.22, 14.255], [7.679, 4.233, 14.401], [7.614, 9.623, 14.43], [3.847, 9.624, 14.438], [3.783, 1.928, 15.414], [3.798, 6.505, 15.439], [7.675, 1.9, 15.436], [7.677, 6.54, 15.45], [1.921, 4.198, 15.806], [5.7, 4.195, 15.76], [1.893, 8.32, 16.402], [5.723, 8.316, 16.384], [1.89, 0.081, 16.418], [5.728, 0.086, 16.374], [7.647, 9.636, 17.132], [3.817, 9.638, 17.141], [1.89, 6.043, 17.326], [5.732, 6.047, 17.302], [1.888, 2.353, 17.331], [5.727, 2.344, 17.303], [7.644, 4.198, 17.882], [3.821, 4.197, 17.91], [7.65, 7.46, 18.616], [3.816, 7.461, 18.615], [7.646, 0.937, 18.614], [3.816, 0.934, 18.613], [1.885, 9.637, 18.865], [5.734, 9.637, 18.872], [1.886, 2.838, 19.719], [5.732, 2.835, 19.715], [1.887, 5.541, 19.709], [5.733, 5.543, 19.705], [7.656, 4.182, 20.508], [3.809, 4.182, 20.524], [1.886, 0.586, 20.526], [5.733, 0.58, 20.539], [1.886, 7.803, 20.526], [5.733, 7.81, 20.533], [7.66, 9.638, 21.068], [3.806, 9.638, 21.068], [7.654, 1.986, 21.881], [3.811, 1.983, 21.883], [7.648, 6.389, 21.859], [3.817, 6.392, 21.86]]}}], "notes_on_the_results": {"notes": ["the chemical potentials given are in the middle of the range that the two crystals allow; the search could add or remove atoms at those, as if from a reservoir, and the interface energy includes what that gained; had the two crystals been their only source, with pure elements left over, the same cells would give about 1.1 J/m², or less if those elements reacted in turn", "at electron barriers under 0.11 eV the Fermi level is inside r²SCAN's own conduction band, whose electrons may hold the barrier up", "in its cell the two crystals have mixed, so the interface isn't abrupt: the barrier there is that of the mixed layer found, and not of the contact's own crystal and face, and the interface energy includes the heat of that reaction, as far as this thin cell and short search let it go"]}, "run_times": ["structure search with the learned potential PET-MAD (181 atoms): 846 s on 16 vCPUs (AMD EPYC).", "r²SCAN relaxation in our DFT code (181 atoms): 127 s on 16 vCPUs (AMD EPYC).", "r²SCAN single point in our DFT code (181 atoms): 2,694 s on 16 vCPUs (Intel Xeon)."]}